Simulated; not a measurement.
{"formula": "LaVO4", "space_group": "P2_1/c", "property": "the optical frequencies, with the atoms that move in each", "method": {"name": "lattice dynamics at Γ, starting from the crystal as relaxed in r²SCAN+D4", "program": "our DFT code", "run_in": "r²SCAN+D4", "as_run": ["Our DFT code calculated the vibrations at Γ from displacements in r²SCAN+D4, for the relaxed crystal."], "in_general": "The harmonic frequencies at the zone centre of the primitive cell are calculated in the ground state's own method and magnetic order, for a metal or an insulator. They leave out the longitudinal shift, anharmonicity and the rest of the zone, so they can't show that a crystal is stable. Against 15 or more crystals' measurements, r²SCAN's and HSE06's highest frequency was typically 2 or 3% off, more if soft. Our DFT code gives the force constants, or VASP the forces on displaced atoms, from which our own scripts take them. The scripts impose the crystal's symmetry and the acoustic sum rule, and find the modes."}, "notes": ["Our DFT code calculated the vibrations at Γ from displacements in r²SCAN+D4, for the relaxed crystal."], "values": {"lowest_optical_vibration_at_Γ_in_cm⁻¹": 67, "highest_vibration_at_Γ_without_the_longitudinal_shift_in_cm⁻¹": 901}, "structure": {"cell": {"a": 6.71, "b": 7.267, "c": 8.376, "beta": 125.8}, "sites": [["La", "4e", 0.1742, 0.1567, 0.2774], ["V", "4e", 0.3145, 0.6653, 0.1991], ["O", "4e", 0.1116, 0.6556, 0.614], ["O", "4e", 0.1826, 0.0015, 0.7549], ["O", "4e", 0.3419, 0.6063, 0.0173], ["O", "4e", 0.3895, 0.2209, 0.118]], "relaxed_in": "r²SCAN+D4", "starting_structure": "a measured one from the Crystallography Open Database"}, "notes_on_the_results": {"notes": ["Optical vibrations at Γ in cm⁻¹, each with the element that has the largest share of its kinetic energy: 67 (71% La), 73 (76% La), 80 (76% La), 91 (72% La), 94 (61% La), 100 (55% O), 106 (78% La), 106 (84% La), 119 (78% La), 124 (65% O), 129 (74% La), 131 (63% O), 138 (66% O), 147 (57% O), 158 (54% O), 158 (91% O), 158 (70% O), 159 (46% O), 169 (36% O), 171 (47% La), 173 (40% V), 190 (48% O), 192 (77% O), 199 (81% O), 206 (54% O), 223 (86% O), 230 (84% O), 230 (76% O), 231 (76% O), 242 (74% O), 254 (80% O), 257 (97% O), 258 (93% O), 292 (88% O), 298 (92% O), 306 (81% O), 311 (94% O), 330 (84% O), 334 (94% O), 351 (96% O), 361 (88% O), 370 (95% O), 373 (95% O), 389 (95% O), 396 (89% O), 397 (87% O), 404 (90% O), 427 (79% O), 431 (94% O), 436 (72% O), 441 (77% O), 443 (95% O), 483 (81% O), 781 (65% O), 785 (67% O), 787 (64% O), 803 (66% O), 807 (64% O), 808 (68% O), 827 (70% O), 835 (71% O), 848 (69% O), 853 (77% O), 857 (68% O), 872 (98% O), 872 (85% O), 886 (98% O), 889 (86% O), 901 (80% O). In a polar crystal these are the transverse frequencies.", "Each element's frequency in cm⁻¹, if one of its atoms moved in every primitive cell, all in step, with the other atoms held, as a root mean square over sites and directions: La 130, V 519 and O 494. The root mean square of all the frequencies at Γ, with the three acoustic ones as zero, is 459 cm⁻¹."]}, "run_times": {"this_calculation": ["Our DFT code, r²SCAN+D4 finite-difference Γ-point phonons with their ground state (24 atoms, 36 k-points): 2.8 min on 16 vCPUs (AMD EPYC)."]}}